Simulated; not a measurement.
{"formula": "HgBeTe2", "space_group": "Cm", "property": "band gap", "method": {"name": "HSE06, without phonons or spin–orbit coupling, but for the values that name the coupling", "program": "dft", "known_error": "In our tests on 150 semiconductors to which it gave 1 to 4 eV, HSE06 missed the measured gap by 0.3 eV on average, and was up to about 1 eV too narrow in ionic ones."}, "notes": ["The change that spin–orbit coupling makes to the gap is from HSE06 made self-consistent with it.", "In our tests on 16 gaps under 4 eV, HSE06 with the coupling was 0.2 eV narrower than measured on average, and it can be 1 eV narrower in an ionic crystal."], "values": {"band_gap_eV": 1.56, "gap_type": "direct", "valence_top_at": "Γ", "conduction_bottom_at": "Γ", "least_direct_gap_eV": 1.56, "band_gap_with_spin_orbit_eV": 1.34, "least_direct_gap_with_spin_orbit_eV": 1.34}, "structure": {"cell": {"a": 14.12, "b": 4.24, "c": 7.536, "beta": 98.85}, "sites": [["Hg", "2a", 0, 0, 0], ["Hg", "2a", 0.2409, 0, 0.722], ["Be", "2a", 0.4896, 0, 0.47], ["Be", "2a", 0.7482, 0, 0.2392], ["Te", "2a", 0.2015, 0, 0.0753], ["Te", "2a", 0.4415, 0, 0.7651], ["Te", "2a", 0.6643, 0, 0.5006], ["Te", "2a", 0.9237, 0, 0.3212]], "relaxed_in": "r²SCAN+rVV10", "starting_structure": "a calculated one from the Alexandria database"}, "ground_state": {"method": "r²SCAN+rVV10", "program": "dft", "energy_above_hull_meV_per_atom": 35, "band_gap_eV": 1.14, "band_gap_with_spin_orbit_eV": 0.95, "magnetic_order": "none"}, "run_times": {"this_property": ["HSE06 single point with band energies (8 atoms, 80 k-points, bands at 2 k-points): 98 s on 16 vCPUs (AMD EPYC).", "HSE06 single point (8 atoms, 16 k-points): 19 s on 16 vCPUs (Intel Xeon).", "HSE06+SOC single point (8 atoms, 16 k-points): 67 s on 16 vCPUs (AMD EPYC).", "Together these used 49 vCPU-minutes."]}}